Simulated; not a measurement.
{"property": "the formation energy and dipole of a step, from a vicinal face", "crystal": "CoSi₂, in the fluorite structure", "terrace": "(111)", "step": "the B step (close-packed, with a triangular microfacet)", "vicinal_face": "(553)", "PBEsol_sizes_ang": {"terraces' width": 14.1, "step's period": 3.76, "step's height": 3.07}, "series": ["The B step (close-packed, with a triangular microfacet) on CoSi₂(111), by the terraces' width", "The B step (close-packed, with a triangular microfacet) between (111) terraces, on the (553) faces of fluorite crystals, by the crystal"], "method": "Plane-wave PAW DFT in VASP 6.6.1, in r²SCAN+rVV10, PBEsol, RPBE and LDA, with the datasets Si and Co (made for PBE), a cutoff of 400 eV and 0.3 eV of first-order Methfessel–Paxton smearing, from which the energies are extrapolated to none. In rVV10, b is 11.95. PBEsol relaxed the atoms, keeping their symmetry, until no force passed 0.010 eV/Å, with rough real-space projectors and 13 k-points in the whole zone. Each method's energy is a single point on that structure, stretched to the method's own bulk lattice, on 72 k-points in PBEsol and as dense a mesh in the others. Each slab's energy includes a small correction for the truncation of its Ewald sum. The runs have no spin. There is no spin–orbit, zero-point or thermal term. No reconstruction was tried, though some real faces and edges have one.", "definitions": "A vicinal face is a regular staircase of terraces and steps, each one layer high. The step's energy is the face's energy less that of its terraces, for each period or length of step, so it includes the steps' interaction at this spacing. The terraces' part is read from a straight line through the energies of relaxed flat slabs of 3 to 8 layers, whose single points have 867 k-points, at as many Co atoms for the area projected on the terrace. That fit, and the mean that gives the terrace's work function, weight the thicker slabs more. A layer is the three atomic planes Si–Co–Si, and the terrace ends in a whole one. The edge can end at different rows of atoms, and 3 such endings are given, from the lowest in PBEsol up. Each is the one that lacks fewest neighbours for its composition, of those in which each of the layer's planes ends in a whole row. Compositions that are off by 1.5 atoms or more in each period weren't tried, nor edges with a singly bonded atom. No edge with partly filled rows or swapped atoms was tried. An edge with more or less Si has an energy that depends on the chemical potentials. It's given midway between the limits that the pure elements set at 0 K, and at each limit, though other compounds may narrow that range. The dipole is the fall in the work function from the flat terrace's, times the face's area for each period of step and the vacuum's permittivity, and is positive with its positive end outward. Each slab was cut from the bulk crystal with a centre of inversion, so that its two faces are alike, and no atom is held. Lengths are in Å, and atoms are listed from the outermost in. Neighbours are those within 2.76 Å as cut. An atom's move and the mean change in its distances to them are from the slab as cut. Its d centre is the mean energy of its filled d states, relative to the Fermi level.", "known_errors": "This method missed our check against 13 measured step energies, some of which are free energies at high temperature. r²SCAN+rVV10's median error was 17% (PBEsol 11%, LDA 14%, RPBE 41%), within our mark of 20%, but only 61% of clearly different pairs came in the right order, where we asked for 80%. Its eight values on Cu, Ag, Pt and Pb were all within 20%, and two on TiN(100) within 31%. On Nb(110) it was five times the measured value, whose surface probably held oxygen. Its dipoles were 28% under the measured one on Cu(111), and 76% under on Pt(111). In PBEsol tests, steps' energies on Cu(111), Cu(100), Ru(0001), Mo(110) and Ir(111) stayed within ±1.5% in slabs 16 to 24 Å thick. Al's were up to 17% higher at 18 Å than at 24 Å with a denser k-mesh and wider smearing, and their dipoles were up to 3.5 times as large, or of the other sign. From 24 to 36 Å, four of Al's then stayed within ±3%, though their dipoles still moved by 10 to 28%. One on Ir(110) varied by ±9% from 18 to 30 Å, one on Pb(100) by ±10% from 18 to 24 Å, and one on Pb(111) by ±13% from 18 to 36 Å. On wide terraces of Cu and Ag, a k-mesh 1.7 times as dense each way moved them by 1 to 3%. Relaxing in each method moved those on Cu, Ru, Mo and TiN(100) by at most 0.5%. None of 13 steps found a lower structure when shaken in a cell twice as long.", "endings": [{"ending": "the first, in which the atom with fewest neighbours is Co, with 6, and each period has no excess of either element", "step_energy_meV_per_period": {"r²SCAN+rVV10": 676, "PBEsol": 650, "RPBE": 522, "LDA": 689}, "step_energy_meV_per_ang": {"r²SCAN+rVV10": 180.2, "PBEsol": 173.1, "RPBE": 137.0, "LDA": 184.2}, "agreement": "The methods agree on its sign, and their range is 26% of their mean.", "changes_in_PBEsol's_energy_per_period_in_numerical_checks": {"a slab about 13 Å thick in place of 18": "-56 meV (9%)", "a k-mesh about 1.25 times as coarse each way": "+4 meV (1%)", "the two flat slabs of the nearest thicknesses in place of the line through all": "-14 meV (2%)"}, "trial_with_spin": "In r²SCAN+rVV10, on the relaxation's k-mesh and begun with 1 μB on each transition-metal atom, the thinner slab kept no moment over 0.05 μB.", "vicinal_face's_surface_energy_J_per_m2": {"r²SCAN+rVV10": 2.111, "PBEsol": 1.903, "RPBE": 1.467, "LDA": 1.986}, "vicinal_face's_work_function_eV": {"r²SCAN+rVV10": 5.16, "PBEsol": 5.04, "RPBE": 4.88, "LDA": 5.19}, "step_dipole_debye_per_period": {"r²SCAN+rVV10": 0.183, "PBEsol": 0.135, "RPBE": 0.155, "LDA": 0.116}, "change_in_PBEsol's_dipole_on_the_thinner_slab": "+0.070 debye (52%)", "in_PBEsol": {"missing_neighbours_per_period_beyond_the_terraces'": 1.33, "fall_in_the_step's_energy_by_relaxation_meV_per_period": 27, "slab": {"face": "(553)", "atoms": {"Si": 50, "Co": 25}, "thickness_in_the_terrace's_layers": 5.8, "cell_ang": [[3.757, 0.0, 0.0], [1.879, 14.43, 0.0], [0.0, 0.0, 29.6]], "upper_face's_atoms_that_lack_neighbours": ["Si at 1.88 8.04 23.50; 6 neighbours; moved by +0.00 -0.03 -0.12; bonds -1.8%", "Co at 3.76 9.33 23.11; 6 neighbours; moved by +0.00 +0.04 +0.01; bonds -0.2%; d centre -1.94 eV", "Si at 3.76 4.91 22.83; 6 neighbours; moved by +0.00 +0.02 -0.10; bonds -1.7%", "Si at 1.88 10.49 22.53; 7 neighbours; moved by +0.00 -0.02 -0.05; bonds -1.0%", "Co at 1.88 6.11 22.41; 7 neighbours; moved by +0.00 -0.01 +0.00; bonds -0.9%; d centre -2.19 eV", "Si at 1.88 1.73 22.16; 6 neighbours; moved by +0.00 +0.01 -0.08; bonds -1.6%", "Co at 3.76 2.92 21.74; 7 neighbours; moved by +0.00 -0.01 +0.02; bonds -0.6%; d centre -2.13 eV", "Si at 1.88 12.98 21.53; 7 neighbours; moved by +0.00 +0.02 -0.02; bonds -0.4%", "Co at 3.76 14.15 21.07; 7 neighbours; moved by +0.00 -0.03 +0.04; bonds -0.3%; d centre -2.15 eV"]}}}, {"ending": "the second, in which the atom with fewest neighbours is Si, with 4, and each period has 1 more Si atom than the crystal and its terraces would have", "step_energy_meV_per_period": {"r²SCAN+rVV10": 1172, "PBEsol": 1189, "RPBE": 1066, "LDA": 1263}, "step_energy_meV_per_ang": {"r²SCAN+rVV10": 312.4, "PBEsol": 316.6, "RPBE": 279.8, "LDA": 337.8}, "agreement": "The methods agree on its sign, and their range is 17% of their mean.", "step_energy_at_the_Co-rich_limit_meV_per_period": {"r²SCAN+rVV10": 1497, "PBEsol": 1627, "RPBE": 1383, "LDA": 1725}, "step_energy_at_the_Si-rich_limit_meV_per_period": {"r²SCAN+rVV10": 848, "PBEsol": 752, "RPBE": 748, "LDA": 801}, "changes_in_PBEsol's_energy_per_period_in_numerical_checks": {"a slab about 13 Å thick in place of 18": "-67 meV (6%)", "a k-mesh about 1.25 times as coarse each way": "+3 meV (0%)", "the two flat slabs of the nearest thicknesses in place of the line through all": "-14 meV (1%)"}, "trial_with_spin": "In r²SCAN+rVV10, on the relaxation's k-mesh and begun with 1 μB on each transition-metal atom, the thinner slab kept no moment over 0.05 μB.", "vicinal_face's_surface_energy_J_per_m2": {"r²SCAN+rVV10": 2.258, "PBEsol": 2.063, "RPBE": 1.624, "LDA": 2.157}, "vicinal_face's_work_function_eV": {"r²SCAN+rVV10": 5.28, "PBEsol": 5.14, "RPBE": 4.99, "LDA": 5.29}, "step_dipole_debye_per_period": {"r²SCAN+rVV10": 0.012, "PBEsol": -0.014, "RPBE": 0.001, "LDA": -0.03}, "change_in_PBEsol's_dipole_on_the_thinner_slab": "+0.059 debye", "in_PBEsol": {"missing_neighbours_per_period_beyond_the_terraces'": 3.33, "fall_in_the_step's_energy_by_relaxation_meV_per_period": 52, "slab": {"face": "(553)", "atoms": {"Si": 52, "Co": 25}, "thickness_in_the_terrace's_layers": 5.8, "cell_ang": [[3.757, 0.0, 0.0], [1.879, 14.43, 0.0], [0.0, 0.0, 29.6]], "upper_face's_atoms_that_lack_neighbours": ["Si at 1.88 8.08 23.49; 6 neighbours; moved by +0.00 +0.01 -0.13; bonds -1.8%", "Si at 3.76 13.67 23.29; 4 neighbours; moved by +0.00 -0.03 +0.02; bonds -1.3%", "Co at 3.76 9.36 23.10; 6 neighbours; moved by +0.00 +0.07 +0.00; bonds -0.1%; d centre -1.92 eV", "Si at 3.76 4.91 22.81; 6 neighbours; moved by +0.00 +0.02 -0.12; bonds -1.7%", "Si at 1.88 10.55 22.55; 7 neighbours; moved by +0.00 +0.04 -0.03; bonds -1.3%", "Co at 1.88 6.12 22.41; 7 neighbours; moved by +0.00 +0.00 +0.00; bonds -0.7%; d centre -2.19 eV", "Si at 1.88 1.68 22.23; 7 neighbours; moved by +0.00 -0.03 -0.01; bonds -0.2%", "Co at 3.76 2.88 21.76; 7 neighbours; moved by +0.00 -0.06 +0.04; bonds +0.0%; d centre -2.13 eV", "Si at 1.88 12.94 21.67; 9 neighbours; moved by +0.00 -0.02 +0.12; bonds +0.2%"]}}}, {"ending": "the third, in which the atom with fewest neighbours is Co, with 4, and each period has 1 fewer Si atom than the crystal and its terraces would have", "step_energy_meV_per_period": {"r²SCAN+rVV10": 1547, "PBEsol": 1562, "RPBE": 1163, "LDA": 1665}, "step_energy_meV_per_ang": {"r²SCAN+rVV10": 412.3, "PBEsol": 415.8, "RPBE": 305.5, "LDA": 445.5}, "agreement": "The methods agree on its sign, and their range is 34% of their mean.", "step_energy_at_the_Co-rich_limit_meV_per_period": {"r²SCAN+rVV10": 1223, "PBEsol": 1125, "RPBE": 846, "LDA": 1204}, "step_energy_at_the_Si-rich_limit_meV_per_period": {"r²SCAN+rVV10": 1872, "PBEsol": 2000, "RPBE": 1481, "LDA": 2127}, "changes_in_PBEsol's_energy_per_period_in_numerical_checks": {"a slab about 13 Å thick in place of 18": "-30 meV (2%)", "a k-mesh about 1.25 times as coarse each way": "+3 meV (0%)", "the two flat slabs of the nearest thicknesses in place of the line through all": "-41 meV (3%)"}, "trial_with_spin": "In r²SCAN+rVV10, on the relaxation's k-mesh and begun with 1 μB on each transition-metal atom, the thinner slab kept up to 0.34 μB on an atom, and changed in energy by -3 meV for each period of step, with its terrace and all that lies beneath.", "vicinal_face's_surface_energy_J_per_m2": {"r²SCAN+rVV10": 2.369, "PBEsol": 2.173, "RPBE": 1.652, "LDA": 2.277}, "vicinal_face's_work_function_eV": {"r²SCAN+rVV10": 4.89, "PBEsol": 4.81, "RPBE": 4.63, "LDA": 4.99}, "step_dipole_debye_per_period": {"r²SCAN+rVV10": 0.579, "PBEsol": 0.463, "RPBE": 0.537, "LDA": 0.394}, "change_in_PBEsol's_dipole_on_the_thinner_slab": "+0.070 debye (15%)", "in_PBEsol": {"missing_neighbours_per_period_beyond_the_terraces'": 3.33, "fall_in_the_step's_energy_by_relaxation_meV_per_period": 139, "slab": {"face": "(553)", "atoms": {"Si": 50, "Co": 26}, "thickness_in_the_terrace's_layers": 6.0, "cell_ang": [[3.757, 0.0, 0.0], [1.879, 14.43, 0.0], [0.0, 0.0, 29.3]], "upper_face's_atoms_that_lack_neighbours": ["Co at 4.70 10.72 23.22; 4 neighbours; moved by +0.00 -0.17 -0.08; bonds -3.3%; d centre -1.69 eV", "Si at 0.94 6.51 23.01; 6 neighbours; moved by +0.00 +0.03 -0.11; bonds -1.7%", "Si at 2.82 11.79 22.72; 6 neighbours; moved by +0.00 -0.32 -0.05; bonds -0.7%", "Co at 2.82 7.83 22.63; 6 neighbours; moved by +0.00 +0.12 +0.02; bonds +0.3%; d centre -1.95 eV", "Si at 2.82 3.34 22.34; 6 neighbours; moved by +0.00 +0.04 -0.09; bonds -1.5%", "Si at 4.70 8.92 21.97; 8 neighbours; moved by +0.00 -0.01 -0.12; bonds -2.4%", "Co at 0.94 4.57 21.93; 7 neighbours; moved by +0.00 +0.04 +0.02; bonds -0.6%; d centre -2.19 eV", "Si at 0.94 0.14 21.72; 7 neighbours; moved by +0.00 +0.02 -0.02; bonds +0.7%", "Co at 2.82 1.32 21.29; 7 neighbours; moved by +0.00 -0.02 +0.06; bonds -0.2%; d centre -2.14 eV"]}}}], "terrace's_surface_energy_J_per_m2": {"r²SCAN+rVV10": 1.955, "PBEsol": 1.751, "RPBE": 1.348, "LDA": 1.822}, "terrace's_work_function_eV": {"r²SCAN+rVV10": 5.29, "PBEsol": 5.13, "RPBE": 4.99, "LDA": 5.27}, "crystal's_formation_energy_eV_per_formula_unit": {"r²SCAN+rVV10": -1.3, "PBEsol": -1.75, "RPBE": -1.27, "LDA": -1.85}, "bulk_lattices_ang": {"r²SCAN+rVV10": {"a": 5.307}, "PBEsol": {"a": 5.313}, "RPBE": {"a": 5.385}, "LDA": {"a": 5.287}}, "doubts": ["Some of these results are doubtful; see the notes after them."], "notes_on_the_results": {"doubts": ["Of the first ending: The thinner slab moves PBEsol's dipole of 0.135 debye by 0.070, so the dipoles are only rough.", "Of the second ending: The thinner slab moves PBEsol's dipole of -0.014 debye by 0.059, so the dipoles are only rough.", "Of the third ending: In r²SCAN+rVV10, spin lowers the thinner slab by 3 meV for each period of step, so that method's values, which are without spin, aren't of its lowest state. The other methods weren't tried with spin."]}, "run_times": ["r²SCAN+rVV10 fit of a bulk lattice, in VASP, 3 runs (2 to 3 atoms): 133 to 2,502 s each on 16 vCPUs (AMD EPYC, Intel Xeon).", "PBEsol fit of a bulk lattice, in VASP, 3 runs (2 to 3 atoms): 43 to 775 s each on 16 vCPUs (AMD EPYC).", "RPBE fit of a bulk lattice, in VASP, 3 runs (2 to 3 atoms): 58 to 839 s each on 16 vCPUs (AMD EPYC).", "LDA fit of a bulk lattice, in VASP, 3 runs (2 to 3 atoms): 46 to 757 s each on 16 vCPUs (AMD EPYC).", "PBEsol relaxation of a slab, in VASP, 6 runs (54 to 77 atoms): 473 to 1,604 s each on 32 vCPUs (AMD EPYC, Intel Xeon).", "r²SCAN+rVV10 single point of a slab, in VASP, 7 runs (54 to 77 atoms): 335 to 4,269 s each on 32 vCPUs (AMD EPYC, Intel Xeon).", "PBEsol relaxation of a slab, in VASP, 6 runs (9 to 24 atoms): 141 to 1,016 s each on 16 vCPUs (AMD EPYC, Intel Xeon).", "r²SCAN+rVV10 single point of a slab, in VASP, 7 runs (9 to 24 atoms): 230 to 1,472 s each on 16 vCPUs (AMD EPYC, Intel Xeon).", "PBEsol single point of a slab, in VASP, 9 runs (54 to 77 atoms): 1,093 to 3,040 s each on 32 vCPUs (AMD EPYC, Intel Xeon).", "PBEsol single point of a slab, in VASP, 6 runs (9 to 24 atoms): 120 to 585 s each on 16 vCPUs (AMD EPYC, Intel Xeon).", "RPBE single point of a slab, in VASP, 3 runs (75 to 77 atoms): 1,991 to 2,797 s each on 32 vCPUs (AMD EPYC).", "RPBE single point of a slab, in VASP, 6 runs (9 to 24 atoms): 90 to 521 s each on 16 vCPUs (AMD EPYC, Intel Xeon).", "LDA single point of a slab, in VASP, 3 runs (75 to 77 atoms): 1,905 to 2,581 s each on 32 vCPUs (AMD EPYC).", "LDA single point of a slab, in VASP, 6 runs (9 to 24 atoms): 70 to 552 s each on 16 vCPUs (AMD EPYC, Intel Xeon)."]}